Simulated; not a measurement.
{"formula": "MgScInCl6", "space_group": "P-31c", "property": "band gap", "method": {"name": "HSE06, without phonons or spin–orbit coupling, but for the values that name the coupling", "program": "dft", "known_error": "In our tests on 31 oxides and halides of Zn, Cd, Ga, In, Ge, Sn or Sb, HSE06's gap was nearly always narrower than the measured one, by 0.55 eV on average."}, "structure": {"cell": {"a": 6.485, "c": 13.614}, "sites": [["Mg", "2c", "1/3", "2/3", 0.25], ["Sc", "2d", "2/3", "1/3", 0.25], ["In", "2b", 0, 0, 0], ["Cl", "12i", 0.0008, 0.3738, 0.6449]], "relaxed_in": "r²SCAN+rVV10", "starting_structure": "a calculated one from the Alexandria database"}, "values": {"band_gap_eV": 3.6, "gap_type": "indirect", "valence_top_at": "Γ", "conduction_bottom_at": "M", "least_direct_gap_eV": 3.73, "least_direct_gap_at": "Γ", "band_gap_with_spin_orbit_eV": 3.59}, "ground_state": {"method": "r²SCAN+rVV10", "program": "dft", "energy_above_hull_meV_per_atom": 16, "band_gap_eV": 2.72, "magnetic_order": "none"}, "notes_on_the_results": {"notes": ["The gap with spin–orbit coupling is HSE06's, less the 0.01 eV that the coupling takes from the gap in r²SCAN on this structure."]}, "run_times": {"this_property": ["HSE06 single point with band energies (18 atoms, 32 k-points, bands at 2 k-points): 65 s on 16 vCPUs (Intel Xeon).", "r²SCAN single point, 2 runs (18 atoms): 12 s (32 k-points) and 20 s (108 k-points) on 4 vCPUs (Intel Xeon).", "r²SCAN single point with band energies, 2 runs (18 atoms, 32 k-points): 6 s (bands at 38 k-points) and 8 s (bands at 21 k-points) on 16 vCPUs.", "r²SCAN+SOC single point with band energies (18 atoms, 32 k-points, with a search for the band edges over many further k-points): 11 s on 16 vCPUs (AMD EPYC).", "Together these used 26 vCPU-minutes.", "Of these, the runs added for a study of the band edges with spin–orbit coupling (methods run: r²SCAN, r²SCAN+SOC) used 8.8 vCPU-minutes.", "A calculation may also rest on runs that weren't added for it."]}}